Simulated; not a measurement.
{"formula": "C40H24N2Ni2O10", "space_group": "P-1", "property": "band gap and magnetic moments under pressure", "method": {"name": "r²SCAN+rVV10, from cells of slightly less and more volume with the shape and atoms relaxed, at 0 K", "program": "dft", "known_error": "In our tests of r²SCAN on nine mostly stiff crystals without moments, the gap's dE/d ln V was on average 1.0 eV from the measured one and its dE/dP 7 meV per GPa, though a soft crystal's error per GPa can be many times that, and those tests say nothing of a magnet's slopes."}, "notes": ["The remaining notes are on the crystal's structure and ground state.", "Without a U, the gap in r²SCAN+rVV10 of a compound with moments on an open d shell can be several times too narrow.", "r²SCAN+rVV10 can choose the wrong magnetic order, or give one to a crystal that really has none."], "values": {"gap_slope_with_pressure_meV_per_GPa": null, "gap_slope_with_log_volume_eV": null, "least_direct_gap_slope_with_log_volume_eV": null, "log_moment_slope_with_log_volume": null, "hydrostatic_bulk_modulus_GPa": null}, "structure": {"cell": {"a": 9.385, "b": 9.114, "c": 11.758, "alpha": 74.42, "beta": 79.31, "gamma": 65.23}, "sites": [["N", "2i", 0.241, 0.0232, 0.2619], ["H", "2i", -0.0059, 0.4413, 0.8868], ["H", "2i", 0.0851, 0.7017, 0.23], ["H", "2i", 0.0631, 0.1877, 0.1558], ["H", "2i", 0.2544, 0.3673, 0.4875], ["H", "2i", 0.2327, 0.1816, 0.9709], ["H", "2i", 0.2592, 0.3113, 0.2849], ["H", "2i", 0.2773, 0.5298, 0.1086], ["H", "2i", 0.3433, 0.4961, 0.6051], ["H", "2i", 0.3779, 0.1619, 0.8227], ["H", "2i", 0.4334, 0.8595, 0.3531], ["H", "2i", 0.4855, 0.1518, 0.4075], ["H", "2i", 0.485, 0.4062, 0.9364], ["Ni", "2i", 0.0937, 0.0244, 0.4088], ["C", "2i", 0.0061, 0.3455, 0.7349], ["C", "2i", 0.0365, 0.2317, 0.5571], ["C", "2i", 0.0506, 0.4234, 0.7996], ["C", "2i", 0.0795, 0.3251, 0.6223], ["C", "2i", 0.173, 0.4777, 0.7537], ["C", "2i", 0.1878, 0.1116, 0.1562], ["C", "2i", 0.1991, 0.3826, 0.5752], ["C", "2i", 0.2234, 0.5494, 0.8306], ["C", "2i", 0.237, 0.8174, 0.6224], ["C", "2i", 0.2472, 0.4561, 0.6412], ["C", "2i", 0.2854, 0.1064, 0.0523], ["C", "2i", 0.3649, 0.5922, 0.7923], ["C", "2i", 0.3643, 0.3383, 0.2624], ["C", "2i", 0.3739, 0.7167, 0.6946], ["C", "2i", 0.3732, 0.4622, 0.1654], ["C", "2i", 0.395, 0.9282, 0.2661], ["C", "2i", 0.4461, 0.006, 0.0546], ["C", "2i", 0.4924, 0.5028, 0.8611], ["C", "2i", 0.4903, 0.2497, 0.3322], ["C", "2i", 0.4996, 0.9172, 0.166], ["O", "2i", 0.0624, 0.8293, 0.389], ["O", "2i", 0.1022, 0.8314, 0.6732], ["O", "2i", 0.1054, 0.2138, 0.4557], ["O", "2i", 0.16, 0.56, 0.9306], ["O", "2i", 0.265, 0.8816, 0.516]], "relaxed_in": "r²SCAN+rVV10", "starting_structure": "a measured one from the Crystallography Open Database"}, "ground_state": {"method": "r²SCAN+rVV10", "program": "dft", "energy_above_hull_meV_per_atom": 213, "band_gap_eV": 2.08, "magnetic_order": "antiferromagnetic"}, "notes_on_the_results": {"notes": ["Under pressure the structure rearranges, with atoms moving by up to 0.17 Å, so the numbers that follow may be far off, and don't count as results. With 2% less and more volume (steps of 0.02 in ln V), and the shape and atoms relaxed, in the same magnetic order, the pressure changes by +0.19 and −0.20 GPa, which is a bulk modulus of 9.8 GPa. Each 1% of volume changes a by 0.04%, b by 0.67% and c by −0.14%, and the angles too. The r²SCAN+rVV10 gap changes by −4 meV when squeezed and by +3 meV when stretched, so dE/d ln V is 0.18 eV and dE/dP is −18.0 meV per GPa. The least direct gap changes by −5 meV when squeezed and by +4 meV when stretched, so its dE/d ln V is 0.20 eV and its dE/dP is −20.9 meV per GPa. The integral of the spin density's size, which is 0.05 μB per atom, changes by −0.15% when squeezed and by +0.13% when stretched, so d ln m/d ln V is 0.07.", "The remaining notes are on the crystal's structure and ground state.", "Its volume ends 5% smaller than in the measured structure from which it began. The calculation leaves out thermal and zero-point expansion."]}, "run_times": {"this_property": ["r²SCAN+rVV10 relaxation in a fixed cell, 11 runs (78 atoms, 48 k-points, spin-polarised): from 2.5 min (1 step) to 16 min (9 steps) on 16 vCPUs, summing to 1.8 h.", "r²SCAN+rVV10 single point with band energies, 3 runs (78 atoms, 48 k-points, spin-polarised): from 79 s (bands at 28 k-points) to 3.1 min (bands at 29 k-points) on 16 vCPUs (Intel Xeon), summing to 6.8 min.", "Together these used 30 vCPU-hours."]}}